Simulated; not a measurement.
{"formula": "Mg3Zn2In2", "space_group": "C2/m", "property": "electric field gradients and quadrupole couplings", "method": {"name": "r²SCAN", "program": "dft", "known_error": "In our tests on 74 crystals, 83 quadrupole couplings of various elements lay typically 10% from the measured ones, and within 25% four times in five, though small ones can be far off."}, "notes": ["The gradients are for atoms at rest. Vzz is the tensor's principal value of largest size. A coupling is the size of eQVzz/h, for the isotope's tabulated quadrupole moment Q (Stone, IAEA, INDC(NDS)-0833, 2021). A site's number counts its element's sites in the structure's order.", "Spin–orbit coupling is left out, which can move the gradients at and beside In. In our tests it moved some heavy elements' by next to nothing, and Bi's in Bi₂Se₃ by over half."], "caution": "Some of these results are doubtful; see the notes after them.", "values": {"sites": {"Mg1": {"Vzz_1e21_V_per_m2": -0.94, "asymmetry": 0.71, "isotope": "25Mg", "quadrupole_coupling_size_MHz": 4.5, "highest_NQR_line_MHz": 1.25}, "Mg2": {"Vzz_1e21_V_per_m2": -0.51, "asymmetry": 0.32, "isotope": "25Mg", "quadrupole_coupling_size_MHz": 2.47, "highest_NQR_line_MHz": 0.726}, "Zn": {"Vzz_1e21_V_per_m2": 2.68, "asymmetry": 0.87, "isotope": "67Zn", "quadrupole_coupling_size_MHz": 7.89, "highest_NQR_line_MHz": 2.13}, "In": {"Vzz_1e21_V_per_m2": 7.07, "asymmetry": 0.03, "Vzz_axis": "at 55° to its shortest bond (to Zn)", "isotope": "115In", "quadrupole_coupling_size_MHz": 132, "highest_NQR_line_MHz": 22.0}}}, "structure": {"cell": {"a": 9.714, "b": 4.397, "c": 7.572, "beta": 115.6}, "sites": [["Mg", "2a", 0, 0, 0], ["Mg", "4i", 0.4864, 0, 0.2892], ["Zn", "4i", 0.223, 0, 0.3971], ["In", "4i", 0.2466, 0, 0.8221]], "relaxed_in": "r²SCAN", "starting_structure": "a calculated one from the Alexandria database"}, "ground_state": {"method": "r²SCAN", "program": "dft", "energy_above_hull_meV_per_atom": 98, "magnetic_order": "none"}, "notes_on_the_results": {"notes": ["By Löwdin's projections, In's p orbital along the axis of Vzz holds 0.95 electrons, and the two across it 1.11 each on average. These counts move charge from anions to cations, so they compare only between sites with like neighbours, and to about 0.03 electron. In our tests an imbalance of under 0.2 electron followed the gradient poorly.", "At Mg1, Mg2 and Zn, a coarser mesh of k-points may change the gradient by up to a quarter, or by 0.04 × 10²¹ V/m² where it is small.", "Where the asymmetry is near 1, Vzz's sign and axis say little."]}, "run_times": {"this_property": ["r²SCAN single point with electric field gradients, 2 runs (7 atoms): 8 s (1,344 k-points) and 23 s (3,200 k-points) on 16 vCPUs (AMD EPYC).", "r²SCAN single point (7 atoms, 720 k-points): 15 s on 16 vCPUs (Intel Xeon).", "Together these used 12 vCPU-minutes."]}}